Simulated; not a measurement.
{"formula": "BaRuO4F", "space_group": "P-1", "property": "band gap", "method": {"name": "HSE06, without phonons or spin–orbit coupling", "program": "dft", "known_error": "In our one test on a magnet of a 4d or 5d metal HSE06's gap was about 2 eV wider than the measured one, and in 44 magnetic insulators of 3d metals it missed by 0.7 eV on average."}, "notes": ["Whether the gap is direct is judged in the zone of the magnetic cell, which is twice as large as the crystal's primitive cell and folds its bands.", "An atomic sphere holds only a third to three quarters of a 4d or 5d ion's spin.", "The remaining notes are on the crystal's structure and ground state.", "r²SCAN can choose the wrong magnetic order, or give one to a crystal that really has none."], "caution": "The crystal's structure or ground state is in some doubt; see the notes after the results.", "structure": {"cell": {"a": 4.772, "b": 7.15, "c": 7.769, "alpha": 67.46, "beta": 72.46, "gamma": 89.09}, "sites": [["Ba", "2i", 0.1389, 0.3552, 0.2463], ["Ru", "2i", 0.3764, 0.1463, 0.7382], ["O", "2i", 0.11, 0.9438, 0.8411], ["O", "2i", 0.2245, 0.3512, 0.6008], ["O", "2i", 0.3172, 0.9181, 0.4093], ["O", "2i", 0.497, 0.7783, 0.1118], ["F", "2i", 0.3027, 0.5777, 0.8748]], "relaxed_in": "r²SCAN", "starting_structure": "a calculated one from the Alexandria database"}, "values": {"band_gap_eV": 1.79, "gap_type": "indirect", "least_direct_gap_eV": 1.87, "sizes_of_the_largest_moments_within_atomic_spheres_μB": {"Ru": 0.38, "O": 0.12}}, "ground_state": {"method": "r²SCAN", "program": "dft", "energy_above_hull_meV_per_atom": 71, "band_gap_eV": 0.43, "magnetic_order": "antiferromagnetic"}, "notes_on_the_results": {"notes": ["The remaining notes are on the crystal's structure and ground state.", "The crystal's relaxation began in space group C2/m with 14 atoms in the primitive cell, and didn't keep that symmetry.", "The ground state leaves out spin–orbit coupling, which is strong on Ru, and can change or remove the moments, and with them the order and any gap."]}, "run_times": {"this_property": ["HSE06 single point with band energies (28 atoms, 18 k-points, bands at 7 k-points, spin-polarised): 4.6 min on 16 vCPUs (Intel Xeon).", "PBEsol+U single point (28 atoms, 8 k-points, spin-polarised): 20 s on 4 vCPUs (Intel Xeon).", "PBEsol+U single point (28 atoms, 8 k-points, spin-polarised): 10 s on 16 vCPUs (Intel Xeon).", "PBEsol+U search for the lowest filling of the orbitals (28 atoms, 8 k-points, spin-polarised, light settings): 3.8 min on 4 vCPUs (Intel Xeon).", "HSE06 single point with band energies (28 atoms, 18 k-points, bands at 7 k-points, spin-polarised): 25 min on 16 vCPUs (Intel Xeon).", "Together these used 8.1 vCPU-hours."]}}